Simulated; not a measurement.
{"formula": "Na2Cu2Si4O11·2H2O", "space_group": "P-1", "property": "refractive index and optical absorption", "method": {"name": "r²SCAN by independent particles, moved to HSE06's gap, without excitons, local fields, phonons or spin–orbit coupling", "program": "dft", "known_error": "We have no test on magnets, and in our tests on 54 other crystals with direct gaps over 1.2 eV, it missed the refractive index measured below the gap by 3% on average."}, "notes": ["The onsets share the error of HSE06's gap. In our tests on nine magnetic oxides of copper, HSE06's gap was always wider than the measured one, by 1.4 eV on average.", "The remaining notes are on the crystal's structure and ground state.", "r²SCAN can choose the wrong magnetic order, or give one to a crystal that really has none."], "caution": "Some of these results are doubtful; see the notes after them.", "values": {"refractive_index_at_long_wavelengths": 1.58, "electronic_permittivity": 2.49, "refractive_index_at_589_nm": 1.59, "refractive_index_at_589_nm_by_polarisation": {"at 46° from c": 1.55, "at 39° from a": 1.61, "at 5° from b": 1.62}, "birefringence_at_long_wavelengths": 0.062, "birefringence_at_589_nm": 0.073, "abbe_number": 50, "onset_of_direct_absorption_at_1_per_μm_eV": 4.51, "onset_above_band_gap_eV": 0.01, "onset_of_direct_absorption_at_10_per_μm_eV": 4.53, "direct_absorption_at_589_nm_per_μm": 0, "efficiency_of_an_ideal_solar_cell_0.5_μm_thick_by_direct_absorption_percent": 0.0}, "structure": {"cell": {"a": 5.213, "b": 6.387, "c": 8.583, "alpha": 101.34, "beta": 94.08, "gamma": 102.82}, "sites": [["Na", "2i", 0.1418, 0.6375, 0.2992], ["Cu", "2i", 0.2976, 0.1145, 0.5707], ["H", "2i", 0.3422, 0.7511, 0.0031], ["H", "2i", 0.4139, 0.2878, 0.9074], ["Si", "2i", 0.0342, 0.1185, 0.1877], ["Si", "2i", 0.3846, 0.6625, 0.6678], ["O", "1a", 0, 0, 0], ["O", "2i", 0.01, 0.0487, 0.6962], ["O", "2i", 0.1813, 0.7274, 0.8006], ["O", "2i", 0.2643, 0.4103, 0.5864], ["O", "2i", 0.325, 0.2923, 0.2273], ["O", "2i", 0.3918, 0.8285, 0.5456], ["O", "2i", 0.4134, 0.7376, 0.1077]], "relaxed_in": "r²SCAN", "starting_structure": "a measured one from the Crystallography Open Database"}, "ground_state": {"method": "r²SCAN", "program": "dft", "energy_above_hull_meV_per_atom": 18, "magnetic_order": "antiferromagnetic"}, "notes_on_the_results": {"notes": ["Every transition is moved up by 2.49 eV, which makes the least direct gap 4.51 eV, as in HSE06. That is also its band gap, to within 0.02 eV.", "The transition across r²SCAN's least direct gap is weak: its Kane energy 2|p|²/m is 0.03 eV, as a mean over polarisations. No transition at that point up to 3.0 eV higher has a mean Kane energy of 1 eV. But absorption is strong just above that gap, so the transition across the least direct gap doesn't describe the edge.", "Some polarisation reaches 1 per μm at 4.51 eV, and at 6.90 eV all of them do, a spread of 2.39 eV. The first polarisation lies at 40° from a and the last at 43° from c, 83° apart. In between, the strongest absorption falls back to 0.48 per μm, at 5.44 eV.", "Up to 12 eV, the mean ε₂, smoothed, has peaks of 0.69 at 4.7 eV, 0.41 at 5.7 eV, 0.77 at 6.8 eV and 0.64 at 7.8 eV.", "The shift exceeds the gap that it corrects, so the strength of the absorption near the edge is uncertain. Where that absorption is strong, the index is uncertain too, even at long wavelengths. In a magnet one shift for all transitions is crude, and those within an ion's own shell, which colour many such crystals, are missing.", "The remaining notes are on the crystal's structure and ground state.", "Without a U, the gap in r²SCAN of a compound with moments on an open d shell can be several times too narrow."]}, "run_times": {"this_property": ["HSE06 single point with band energies (50 atoms, 16 k-points, bands at 4 k-points, spin-polarised): 1.7 min on 32 vCPUs (AMD EPYC).", "r²SCAN single point with independent-particle optics, 2 runs (50 atoms, 84 k-points, spin-polarised): 3.0 min (1 k-point for the optics, 66 empty bands) and 56 min (127 empty bands) on 16 vCPUs (AMD EPYC).", "Together these used 17 vCPU-hours."]}}